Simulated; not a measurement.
{"formula": "CsTe4", "space_group": "P2_1/c", "property": "refractive index and optical absorption", "method": {"name": "r²SCAN+rVV10 by independent particles, moved to HSE06's gap, without excitons, local fields, phonons or spin–orbit coupling", "program": "dft", "known_error": "In our tests on 54 crystals with direct gaps over 1.2 eV, it missed the refractive index measured below the gap by 3% on average, while Abbe numbers were about a quarter too high, and absorption near the edge was often only half the measured."}, "notes": ["If p, d or f levels of Te form a band edge, spin–orbit coupling mixes them, which can brighten a weak or forbidden transition, though not one that parity forbids, and can shrink the spread between polarisations.", "Coordinates of k are in the reciprocal axes of the conventional cell.", "The remaining notes are on the crystal's structure and ground state.", "Without spin–orbit coupling, a narrow gap in r²SCAN+rVV10 of a compound of Sb, Te, Hg or Tl can be too wide as well as too narrow."], "caution": "Some of these results are doubtful; see the notes after them.", "values": {"refractive_index_at_long_wavelengths": 3.63, "electronic_permittivity": 13.1, "refractive_index_at_589_nm": 4.08, "refractive_index_at_589_nm_by_polarisation": {"along b": 3.22, "at 25° from a": 3.78, "at 29° from c": 5.22}, "birefringence_at_long_wavelengths": 1.189, "birefringence_at_589_nm": 2.008, "abbe_number": null, "onset_of_direct_absorption_at_1_per_μm_eV": 1.09, "onset_above_band_gap_eV": 0.19, "onset_of_direct_absorption_at_10_per_μm_eV": 1.3, "direct_absorption_at_589_nm_per_μm": 34, "efficiency_of_an_ideal_solar_cell_0.5_μm_thick_by_direct_absorption_percent": 26.6}, "structure": {"cell": {"a": 7.907, "b": 7.283, "c": 14.117, "beta": 94.49}, "sites": [["Cs", "4e", 0.1423, 0.1214, 0.3486], ["Te", "4e", 0.1226, 0.6133, 0.4644], ["Te", "4e", 0.3427, 0.5168, 0.2117], ["Te", "4e", 0.3779, 0.559, 0.6248], ["Te", "4e", 0.4581, 0.1936, 0.567]], "relaxed_in": "r²SCAN+rVV10", "starting_structure": "a calculated one from the Materials Project"}, "ground_state": {"method": "r²SCAN+rVV10", "program": "dft", "energy_above_hull_meV_per_atom": 0, "magnetic_order": "none"}, "notes_on_the_results": {"notes": ["Every transition is moved up by 0.28 eV, which makes the least direct gap 0.90 eV, as in HSE06. That is also its band gap.", "The transition across r²SCAN+rVV10's least direct gap, at the zone-boundary point k = (0.5, 0, 0), is weak: its Kane energy 2|p|²/m is 0.32 eV, as a mean over polarisations. The first transition at that point whose mean Kane energy is 1 eV or more lies 0.21 eV higher.", "Some polarisation reaches 1 per μm at 0.93 eV, and at 1.44 eV all of them do, a spread of 0.52 eV. The first polarisation lies nearly perpendicular to the ab plane and the last at 7° from a, 88° apart.", "Up to 8 eV, the mean ε₂, smoothed by 0.1 eV, has peaks of 12 at 1.6 eV, 15 at 2.5 eV and 4.5 at 6.1 eV.", "Light of 589 nm lies above the direct gap, so the index there is the real part of a complex one, which we haven't tested and which can change fast with the wavelength. The mean index doesn't rise from 656 nm to 486, where it is 3.88 and 3.41, so it has no Abbe number.", "Sunlight (AM1.5G) offers 52.1 mA/cm² above the band gap of 0.90 eV, of which a film 500 nm thick on a mirror, with no reflection at its front, absorbs 47.5. With only the radiative loss of a perfect absorber with that gap, a film's efficiency would be 26.6%.", "Spin–orbit coupling, which is left out, narrows the least direct gap by 0.13 eV, and may move the onsets by as much.", "The onsets share the error of HSE06's gap. In our tests on 27 semiconductors to which it gave under 1 eV, HSE06 missed the measured gap by 0.2 eV on average."]}, "run_times": {"this_property": ["HSE06 single point with band energies (20 atoms, 12 k-points, bands at 8 k-points): 60 s on 32 vCPUs (AMD EPYC).", "r²SCAN+rVV10 single point with independent-particle optics (20 atoms, 48 k-points, 24-point k-mesh for the optics, 281 bands, k·p interpolation between the k-points): 66 s on 16 vCPUs (AMD EPYC).", "r²SCAN+rVV10 single point with independent-particle optics (20 atoms, 48 k-points, 1 k-point for the optics, 36 empty bands): 39 s on 16 vCPUs (AMD EPYC).", "Together these used 60 vCPU-minutes."]}}